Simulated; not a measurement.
{"formula": "Rb4BiF", "space_group": "Cmcm", "property": "effective masses", "method": {"name": "r²SCAN+rVV10 without spin–orbit coupling or phonons, as the bare bands' conductivity masses, averaged over each edge's carriers at 300 K", "program": "The DFT code and BoltzTraP2 26.3.1"}, "notes": ["A carrier's mass is the harmonic mean over directions.", "The distance to the next band is the least at one k-point, among the states within 0.1 eV of the edge.", "Spin–orbit coupling on its heavy atoms can change the masses markedly.", "Coordinates of k are in the reciprocal axes of the conventional cell.", "The remaining notes are on the crystal's structure and ground state.", "The ground state's two gaps alone don't show whether spin–orbit coupling has inverted the bands.", "Without spin–orbit coupling, the gap in r²SCAN+rVV10 of a compound of Pb, Bi or Po can be far wider than the real one, as it is in PbTe and Bi₂Te₃.", "With spin–orbit coupling a gap in r²SCAN+rVV10 is usually too narrow, unless the bands are inverted, so it needn't be nearer the real one than the gap without."], "caution": "Some of these results are doubtful; see the notes after them.", "values": {"electron_mass_mₑ": 0.15, "electron_masses_by_direction_mₑ": {"along c": 0.15, "along a": 0.15, "along b": 0.16}, "electron_density_of_states_mass_mₑ": 0.14, "effective_density_of_conduction_states_at_300_K_per_cm3": 1.4e+18, "conduction_bottom_at": "Γ", "distance_to_the_next_conduction_band_eV": 1.03, "hole_mass_mₑ": 1.2, "hole_masses_by_direction_mₑ": {"along a": 0.56, "along b": 2.2, "along c": 3.3}, "hole_density_of_states_mass_mₑ": 1.4, "effective_density_of_valence_states_at_300_K_per_cm3": 4.3e+19, "valence_top_at": "zone-boundary point k = (0, 1, 0)", "distance_to_the_next_valence_band_eV": 0.13}, "structure": {"cell": {"a": 5.999, "b": 19.37, "c": 7.857}, "sites": [["Rb", "4a", 0, 0, 0], ["Rb", "4c", 0, 0.4244, 0.25], ["Rb", "8f", 0, 0.1898, 0.4993], ["Bi", "4c", 0, 0.6246, 0.25], ["F", "4c", 0, 0.9045, 0.25]], "relaxed_in": "r²SCAN+rVV10", "starting_structure": "a calculated one from the Alexandria database"}, "ground_state": {"method": "r²SCAN+rVV10", "program": "dft", "energy_above_hull_meV_per_atom": 7, "magnetic_order": "none"}, "notes_on_the_results": {"notes": ["Spin–orbit coupling may invert these bands, which would make these masses false."], "on_the_method": {"known_error": "Spin–orbit coupling takes much of this crystal's gap, so these masses can be far off, which our tests don't cover."}}, "run_times": {"this_property": ["r²SCAN+rVV10 single point with band energies, 6 runs (12 atoms, 48 k-points): from 7 s (bands at 64 k-points) to 39 s (bands at 320 k-points) on 16 vCPUs, summing to 90 s.", "BoltzTraP2, band interpolation and Boltzmann transport (12 atoms, 5 bands, 443 irreducible k-points): 10 s on 4 vCPUs (Intel Xeon).", "Together these used 25 vCPU-minutes."]}}